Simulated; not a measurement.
{"formula": "La3Y2Sn3", "space_group": "P6_3/mcm", "property": "a calculation that gave no result", "of": {"calculation": "magnetocrystalline anisotropy", "settings": {"functional": "r2SCAN", "self-consistent": false}}, "method": {"name": "magnetocrystalline anisotropy, for the crystal as relaxed in r²SCAN", "program": "dft"}, "notes": ["The remaining notes are on the crystal's structure and ground state.", "r²SCAN can give a metal moments that are too large, or that the real one lacks, and can choose the wrong order."], "structure": {"cell": {"a": 9.367, "c": 6.776}, "sites": [["La", "6g", 0.2564, 0, 0.25], ["Y", "4d", "1/3", "2/3", 0], ["Sn", "6g", 0.6075, 0, 0.25]], "relaxed_in": "r²SCAN", "starting_structure": "a calculated one from the Alexandria database"}, "ground_state": {"method": "r²SCAN", "program": "dft", "energy_above_hull_meV_per_atom": 15, "magnetic_order": "ferromagnetic"}, "notes_on_the_results": {"notes": ["The anisotropy is not settled, since the spins' response to spin–orbit coupling could not be solved."]}, "run_times": {"this_calculation": ["r²SCAN single point with force-theorem magnetic anisotropy, stopped by an error (16 atoms, 96 k-points, spin-polarised): 98 s on 16 vCPUs (AMD EPYC)."]}}